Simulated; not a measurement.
{"formula": "LaRh3Si2", "space_group": "P6/mmm", "property": "orbital make-up of the electronic states", "method": {"name": "r²SCAN, with Löwdin's projections of the states", "program": "our DFT code", "known_error": "In our tests on 61 crystals, our DFT code and VASP agreed within 0.05 eV on a centre and 1 point on a share nine times in ten, but another choice of orbitals often changes a share by 10 to 60% of itself, and typically moves a centre by 0.1 eV, or by 0.3 for an early metal's d and 0.7 for a metal's p."}, "notes": ["Our DFT code projects the states on free atoms' orbitals, made orthogonal by Löwdin's method, and our own script averages over energy, so counts and shares are approximate.", "A shell's centre is the mean energy of the middle 80% of its filled states, over all its element's atoms, and its marks are the means around their 10% and 90% points. Its count includes its share of the bonds, so a formally empty shell has one too.", "Energies are from the Fermi level, and states are counted down to −12 eV, or −17 for La 5d and Si 3p. A shell may have gaps between its marks, so its centre is a mean and needn't be a level. Weight in a distant band can pull a mark far out, and the centre too.", "Densities of states are of both spins, and are converged to about 5%, except beside narrow peaks and in dips. Those at the Fermi level are averaged over about 0.1 eV, so beside a steep edge they take in its tail.", "The rest of the states lies in shells that aren't named, such as most elements' outer s, or in no orbital, as between the atoms. Most metals' empty p shells aren't projected on, so their neighbours' counts and shares take in part of that weight.", "The d shell of La is wide enough to take in part of the neighbours' states, so its weight in the filled states and at the Fermi level can be too high.", "The f shell of La is empty in the free atom, so its count is mixed in from other states, and its weight in the filled states and at the Fermi level depends much on the projection.", "The remaining notes are on the crystal's structure and ground state.", "A real form can lie above another if it is made at high pressure or temperature. DFT can also misrank two forms, as r²SCAN puts rutile above anatase, and hcp Co above bcc."], "caution": "The crystal's structure or ground state is in some doubt; see the notes after the results.", "structure": {"cell": {"a": 5.625, "c": 3.635}, "sites": [["La", "1a", 0, 0, 0], ["Rh", "3g", 0.5, 0, 0.5], ["Si", "2c", "1/3", "2/3", 0]], "relaxed_in": "r²SCAN", "starting_structure": "a calculated one from the Materials Project"}, "values": {"filled_shells": {"La 5d": {"electrons_per_atom": 2.1, "centre_eV": -3.03, "lower_mark_eV": -7.4, "upper_mark_eV": -0.7}, "La 4f": {"electrons_per_atom": 0.2, "centre_eV": -2.24, "lower_mark_eV": -5.0, "upper_mark_eV": -0.5}, "Rh 4d": {"electrons_per_atom": 8.4, "centre_eV": -3.12, "lower_mark_eV": -5.5, "upper_mark_eV": -1.4}, "Si 3p": {"electrons_per_atom": 2.6, "centre_eV": -4.13, "lower_mark_eV": -6.3, "upper_mark_eV": -1.0}}, "states_at_the_fermi_level_per_eV_per_atom": 0.23, "mean_states_per_eV_per_atom_in_ranges_from_the_fermi_level": {"−1.5 to 0 eV": 0.48, "−0.3 to 0 eV": 0.39, "0 to 0.3 eV": 0.21, "0 to 1.5 eV": 0.62}, "shares_at_the_fermi_level_percent": {"Rh 4d": 39, "Si 3p": 26, "La 5d": 17, "La 4f": 2, "the rest": 16}, "states_at_the_fermi_level_per_eV_per_atom_of_its_element": {"La 5d": 0.23, "La 4f": 0.033, "Rh 4d": 0.18, "Si 3p": 0.18}}, "ground_state": {"method": "r²SCAN", "program": "our DFT code", "energy_above_hull_meV_per_atom": 44, "magnetic_order": "none"}, "notes_on_the_results": {"notes": ["Within 1.5 eV of the Fermi level the density of states, per eV and atom and averaged over about 0.1 eV, is highest (1.15) at +1.20 eV. Within 1.5 eV of the Fermi level it is lowest (0.20) at +0.10 eV.", "The remaining notes are on the crystal's structure and ground state.", "The crystal lies 44 meV per atom above another structure of this formula, one from the Materials Project in space group Imma."]}, "run_times": {"this_property": ["Our DFT code, r²SCAN single point with density of states (6 atoms, 490 k-points, 3,528-point k-mesh for the density of states): 55 s on 4 vCPUs (Intel Xeon)."]}}